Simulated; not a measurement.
{"formula": "Sr4Zn3F14", "space_group": "P-62m", "property": "Seebeck coefficient against doping and temperature", "of": {"carriers": "holes"}, "method": {"name": "Boltzmann equation at a constant relaxation time, on HSE06's bands with spin–orbit coupling, as our own script fitted them to its levels and r²SCAN's", "program": "The DFT code and BoltzTraP2 26.3.1"}, "notes": ["BoltzTraP2 interpolated the bands from 130 k-points that symmetry leaves distinct, and misses further points near the edges by about 1 meV.", "Each mass is that of one parabolic band with as many holes and the same conductivity or Seebeck coefficient.", "The values without an axis are for grains of all orientations side by side.", "While one sign of carrier conducts, the coefficient depends on how the relaxation time changes with energy, and not on its length. The second set of values has scattering in proportion to the density of states, which in doped crystals missed measurements by more, nearly always falling short, and sometimes had the wrong sign.", "Doping only moves the Fermi level in the static crystal's bands, which is crude at 10²¹ per cm³. Phonon drag and polarons are left out, and whether the crystal can be so doped or so heated isn't calculated.", "The remaining notes are on the crystal's structure and ground state.", "The gap of a halide in r²SCAN is typically 25 to 35% too narrow, by our tests."], "caution": "Some of these results are doubtful; see the notes after them.", "values": {"net_doping_per_cm3": [1e+18, 1e+19, 1e+20, 1e+21], "seebeck_coefficient_microvolt_per_K": {"300 K": [799, 601, 403, 207], "600 K": [847, 649, 450, 251], "900 K": [862, 664, 465, 264]}, "seebeck_coefficient_with_scattering_by_density_of_states_microvolt_per_K": {"300 K": [808, 610, 414, 235], "600 K": [890, 692, 493, 295], "900 K": [897, 698, 500, 298]}, "seebeck_coefficient_by_axis_microvolt_per_K": {"a": {"300 K": [846, 647, 450, 261], "600 K": [888, 689, 490, 290], "900 K": [889, 691, 492, 290]}, "c": {"300 K": [766, 567, 368, 164], "600 K": [783, 585, 386, 180], "900 K": [793, 595, 396, 191]}}, "conductivity_over_relaxation_time_1e18_per_ohm_m_s": {"300 K": [0.0019, 0.019, 0.19, 1.8], "600 K": [0.0015, 0.015, 0.15, 1.5], "900 K": [0.0014, 0.014, 0.14, 1.4]}, "conductivity_over_relaxation_time_by_axis_1e18_per_ohm_m_s": {"a": {"300 K": [0.0012, 0.012, 0.12, 1.2], "600 K": [0.0014, 0.014, 0.14, 1.4], "900 K": [0.0015, 0.015, 0.15, 1.5]}, "c": {"300 K": [0.0033, 0.033, 0.33, 2.9], "600 K": [0.0018, 0.018, 0.18, 1.6], "900 K": [0.0012, 0.012, 0.12, 1.0]}}, "fermi_level_below_the_valence_band_top_eV": {"300 K": [-0.19, -0.13, -0.07, -0.01], "600 K": [-0.42, -0.3, -0.18, -0.06], "900 K": [-0.66, -0.48, -0.3, -0.11]}, "conductivity_mass_in_electron_masses": {"300 K": [15, 15, 15, 16], "600 K": [18, 18, 18, 19], "900 K": [20, 20, 20, 21]}, "seebeck_mass_in_electron_masses": {"300 K": [11, 11, 11, 10], "600 K": [7.7, 7.7, 7.7, 7.4], "900 K": [5.8, 5.8, 5.8, 5.5]}, "highest_power_factor_over_relaxation_time_1e10_W_per_m_K2_s": {"300 K": 7.6, "600 K": 9.4, "900 K": 9.5}, "doping_at_that_power_factor_per_cm3": {"300 K": 1e+21, "600 K": 1e+21, "900 K": 1e+21}, "seebeck_coefficient_at_that_power_factor_microvolt_per_K": {"300 K": 207, "600 K": 251, "900 K": 264}, "gap_of_these_bands_eV": 7.4}, "structure": {"cell": {"a": 6.763, "c": 7.115}, "sites": [["Sr", "2c", "1/3", "2/3", 0], ["Sr", "2e", 0, 0, 0.2382], ["Zn", "3g", 0.4582, 0, 0.5], ["F", "2d", "1/3", "2/3", 0.5], ["F", "3f", 0.7333, 0, 0], ["F", "3g", 0.7586, 0, 0.5], ["F", "6i", 0.3903, 0, 0.2325]], "relaxed_in": "r²SCAN", "starting_structure": "a measured one from the Crystallography Open Database"}, "ground_state": {"method": "r²SCAN", "program": "dft", "energy_above_hull_meV_per_atom": 6, "magnetic_order": "none"}, "notes_on_the_results": {"notes": ["The holes are so heavy that they may hop rather than move in bands, which the calculation assumes.", "The bands are r²SCAN's, corrected by a fit to HSE06's own levels at 40 k-points. Near the edges the fit misses a point that is left out of it by about 2 meV, on average.", "The bands have a gap of 7.40 eV, against a gap of 5.65 eV in r²SCAN with spin–orbit coupling.", "Within 0.3 eV of their top, the valence bands have maxima at L (one valley), at L (2 valleys) and at A (one valley, 0.05 eV lower). Valleys with a barrier of under 15 meV between them count as one.", "The highest power factor is sought among the dopings of 10¹⁷ to 10²¹ per cm³ that give the coefficient the carriers' own sign, and leave the Fermi level within 0.5 eV of the gap. At 300, 600 and 900 K it is still rising at one of those limits.", "The remaining notes are on the crystal's structure and ground state.", "The crystal's relaxation began in space group Cm with 21 atoms in the primitive cell, and ended within 0.03 Å of the higher symmetry of space group P-62m."], "on_the_method": {"known_error": "In our only tests with gaps over 1 eV in r²SCAN, on three oxides and TiCoSb, whose gaps reach 2.2 eV, it fell short of all 14 measured coefficients, typically by a third."}}, "run_times": {"this_property": ["r²SCAN+SOC single point with band energies, 5 runs (21 atoms, 36 k-points): from 38 s (bands at 10 k-points) to 3.2 min (bands at 81 k-points) on 16 vCPUs (AMD EPYC), summing to 6.8 min.", "Gaussian-process model of a hybrid's correction to the bands, 3 runs: 1 to 2 s each on 4 vCPUs (AMD EPYC), summing to 5 s.", "HSE06+SOC single point with band energies, 5 runs (21 atoms, 3×3×3 k-mesh, bands at 6 k-points, light settings): 2.7 to 3.3 min each on 32 vCPUs (AMD EPYC), summing to 15 min.", "BoltzTraP2, band interpolation and Boltzmann transport (21 atoms, 34 bands, 130 irreducible k-points): 9 s on 4 vCPUs (AMD EPYC).", "BoltzTraP2, band interpolation and search for valleys (21 atoms, 34 bands, 130 irreducible k-points): 3 s on 4 vCPUs (AMD EPYC).", "Together these used 9.9 vCPU-hours."]}}